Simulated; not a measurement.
{"formula": "LaCuZnP2", "space_group": "P3m1", "property": "surface energy and band edges", "of": {"face": "(1 0 -1 1)", "terminations": ["Cu, with P at 0.75 Å beneath it as cut", "Zn, with P at 0.71 Å beneath it as cut"]}, "method": {"name": "r²SCAN on a slab", "program": "dft"}, "notes": ["The slab's two sides differ, so its energy and stress are their means, and any pair of numbers is in the order of the terminations.", "The slab is bare and stoichiometric. A learned potential (PET-OMat) chose its cut."], "caution": "Some of these results are doubtful; see the notes after them.", "structure": {"cell": {"a": 4.055, "c": 6.789}, "sites": [["La", "1a", 0, 0, 0], ["Cu", "1b", "1/3", "2/3", 0.349], ["Zn", "1c", "2/3", "1/3", 0.6084], ["P", "1b", "1/3", "2/3", 0.7153], ["P", "1c", "2/3", "1/3", 0.2556]], "relaxed_in": "r²SCAN", "starting_structure": "a calculated one from the Alexandria database", "slab": {"atoms": 35, "thickness_A": 21.8, "surface_cell": {"a": 4.06, "b": 7.91, "gamma": 75.1}}}, "values": {"mean_surface_energy_J_per_m2": null, "ionisation_energy_eV": null, "electron_affinity_eV": null}, "ground_state": {"method": "r²SCAN", "program": "dft", "energy_above_hull_meV_per_atom": 0, "magnetic_order": "none"}, "notes_on_the_results": {"notes": ["As cut, the slab seems to have an electric field inside, from a polar cut or from charge that passes between its sides, and it wasn't relaxed. Another termination of this face needn't have one. Such a field tilts a slab's levels, and makes its energy depend on its thickness. So its figures are unreliable, and none is given as a value.", "The cut breaks 6.5 La–P (2.91 to 3.04 Å), 3.2 Cu–P (2.43 Å) and 3.2 Zn–P (2.45 Å) bonds per nm², besides 6.5 La–Cu (3.33 Å) and 3.2 Cu–Zn (2.93 Å) contacts, for the two new faces together.", "The remaining notes are on the crystal's structure and ground state.", "In r²SCAN, a gap as narrow as this crystal's is often half the real one, or less."], "on_the_method": {"known_error": "None applies, since it gives no value."}}, "run_times": {"this_property": ["The learned potential PET-OMat, first guess at the structure, which DFT may not use (5 atoms): 9 s on 4 vCPUs (AMD EPYC).", "The learned potential PET-OMat, screening and relaxations of candidate slabs, 5 runs (at most 128 atoms): from 26 s (1 face) to 2.9 min (12 faces) on 16 vCPUs, summing to 5.3 min.", "r²SCAN single point, 15 runs: from 11 s (15 atoms, 196 k-points, cell with vacuum) to 2.3 min (45 atoms, 70 k-points, cell with vacuum) on 16 vCPUs (AMD EPYC), summing to 14 min.", "r²SCAN single point, 11 runs: from 6 s (5 atoms, 245 k-points) to 92 s (5 atoms, 2,268 k-points) on 4 vCPUs (AMD EPYC), summing to 5.9 min.", "r²SCAN relaxation in a fixed cell, 7 runs (cell with vacuum): from 30 s (30 atoms, 12 k-points, 5 steps) to 59 s (45 atoms, 36 k-points, 2 steps) on 16 vCPUs (AMD EPYC), summing to 5.0 min.", "r²SCAN single point with band energies, 3 runs (45 atoms, cell with vacuum): from 87 s (20 k-points, bands at 20 k-points) to 2.4 min (84 k-points, bands at 21 k-points) on 16 vCPUs (AMD EPYC), summing to 5.7 min.", "r²SCAN single point with band energies, 2 runs (5 atoms, bands at 1 k-point): 6 s (196 k-points) and 7 s (240 k-points) on 4 vCPUs (AMD EPYC).", "HSE06 single point with band energies (5 atoms, 196 k-points, bands at 2 k-points): 19 s on 16 vCPUs (AMD EPYC).", "HSE06 single point, 3 runs (30 atoms, cell with vacuum): from 78 s (9 k-points) to 1.8 min (8 k-points) on 16 vCPUs (AMD EPYC), summing to 4.7 min.", "Together these used 9.8 vCPU-hours.", "These runs were for 5 cuts of its faces together."]}}